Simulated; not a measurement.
{"formula": "Na5P3O10·6H2O", "space_group": "P-1", "property": "orbital make-up of the electronic states", "method": {"name": "r²SCAN+rVV10, with Löwdin's projections of the states", "program": "our DFT code", "known_error": "In our tests on 61 crystals, our DFT code and VASP agreed within 0.05 eV on a centre and 1 point on a share nine times in ten, but another choice of orbitals often changes a share by 10 to 60% of itself, and typically moves a centre by 0.1 eV, or by 0.3 for an early metal's d and 0.7 for a metal's p."}, "notes": ["Our DFT code projects the states on free atoms' orbitals, made orthogonal by Löwdin's method, and our own script averages over energy, so counts and shares are approximate.", "A shell's centre is the mean energy of the middle 80% of its filled states, over all its element's atoms, and its marks are the means around their 10% and 90% points. Its count includes its share of the bonds, so a formally empty shell has one too.", "What a shell has below the lowest energy that is counted, as in the 2s bands of N, O and F, is left out, so its count can be short.", "Energies are from the valence-band top, and states are counted down to −12 eV. A shell may have gaps between its marks, so its centre is a mean and needn't be a level. Weight in a distant band can pull a mark far out, and the centre too.", "The shares of the highest filled and the lowest empty state are means over any states that are degenerate with them. Those within 0.3 eV can differ, since a flatter band nearby can outweigh that state.", "The remaining notes are on the crystal's structure and ground state.", "The gap in r²SCAN+rVV10 is typically 20 to 30% too narrow, by our tests."], "caution": "Some of these results are doubtful; see the notes after them.", "values": {"filled_shells": {"H 1s": {"electrons_per_atom": 0.4, "centre_eV": -6.69, "lower_mark_eV": -7.5, "upper_mark_eV": -4.0}, "P 3p": {"electrons_per_atom": 1.1, "centre_eV": -5.07, "lower_mark_eV": -8.9, "upper_mark_eV": -2.3}, "O 2p": {"electrons_per_atom": 5.1, "centre_eV": -2.96, "lower_mark_eV": -6.9, "upper_mark_eV": -0.7}}, "shares_within_0.3_eV_of_the_valence_band_top_percent": {"O 2p": 99, "the rest": 1}, "shares_within_0.3_eV_of_the_conduction_band_bottom_percent": {"H 1s": 22, "O 2p": 3, "the rest": 75}, "shares_of_the_highest_filled_state_percent": {"O 2p": 98, "the rest": 1}, "shares_of_the_lowest_empty_state_percent": {"H 1s": 21, "O 2p": 2, "the rest": 77}}, "structure": {"cell": {"a": 7.454, "b": 9.651, "c": 10.207, "alpha": 90.9, "beta": 94.19, "gamma": 92.61}, "sites": [["Na", "2i", 0.0519, 0.0885, 0.3636], ["Na", "2i", 0.0892, 0.4345, 0.3794], ["Na", "2i", 0.2301, 0.7403, 0.8424], ["Na", "2i", 0.4152, 0.4405, 0.6404], ["Na", "2i", 0.4261, 0.0484, 0.6479], ["H", "2i", 0.0624, 0.4896, 0.8836], ["H", "2i", 0.0904, 0.9889, 0.9036], ["H", "2i", 0.0856, 0.1023, 0.0867], ["H", "2i", 0.0952, 0.4176, 0.0895], ["H", "2i", 0.1694, 0.7454, 0.1231], ["H", "2i", 0.3389, 0.2695, 0.2491], ["H", "2i", 0.3764, 0.7353, 0.1251], ["H", "2i", 0.3916, 0.9941, 0.8993], ["H", "2i", 0.3874, 0.2217, 0.3899], ["H", "2i", 0.3847, 0.5073, 0.8914], ["H", "2i", 0.4397, 0.0923, 0.0996], ["H", "2i", 0.4313, 0.4147, 0.0975], ["P", "2i", 0.047, 0.232, 0.6466], ["P", "2i", 0.2601, 0.2463, 0.891], ["P", "2i", 0.2832, 0.7371, 0.5058], ["O", "2i", 0.0161, 0.9142, 0.859], ["O", "2i", 0.0087, 0.4369, 0.1543], ["O", "2i", 0.0653, 0.2277, 0.8045], ["O", "2i", 0.1054, 0.3733, 0.6033], ["O", "2i", 0.1321, 0.1083, 0.5907], ["O", "2i", 0.1581, 0.7443, 0.6158], ["O", "2i", 0.1663, 0.7939, 0.3728], ["O", "2i", 0.2495, 0.382, 0.9681], ["O", "2i", 0.26, 0.12, 0.9793], ["O", "2i", 0.2655, 0.7274, 0.0678], ["O", "2i", 0.2851, 0.2522, 0.3306], ["O", "2i", 0.3324, 0.592, 0.4693], ["O", "2i", 0.4021, 0.2487, 0.7931], ["O", "2i", 0.443, 0.8414, 0.52], ["O", "2i", 0.4521, 0.9285, 0.8453], ["O", "2i", 0.4601, 0.572, 0.8429]], "relaxed_in": "r²SCAN+rVV10", "starting_structure": "a calculated one from the Materials Project"}, "ground_state": {"method": "r²SCAN+rVV10", "program": "our DFT code", "energy_above_hull_meV_per_atom": 13, "magnetic_order": "none"}, "notes_on_the_results": {"notes": ["The rest of the states lies in shells that aren't named, such as most elements' outer s, or in no orbital, as between the atoms. At the conduction-band bottom it is so large that the named shells are a poor description. Most metals' empty p shells aren't projected on, so their neighbours' counts and shares take in part of that weight."]}, "run_times": {"this_property": ["Our DFT code, r²SCAN+rVV10 single point with density of states (72 atoms, 36 k-points, 288-point k-mesh for the density of states): 4.1 min on 16 vCPUs (AMD EPYC)."]}}